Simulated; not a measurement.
{"formula": "SmNiGe", "space_group": "Pnma", "property": "electric field gradients and quadrupole couplings", "method": {"name": "r²SCAN", "program": "our DFT code", "known_error": "In our tests on 74 crystals, 83 quadrupole couplings of various elements lay typically 10% from the measured ones, and within 25% four times in five, though small ones can be far off."}, "notes": ["The gradients are for atoms at rest. Vzz is the tensor's principal value of largest size. A coupling is the size of eQVzz/h, for the isotope's tabulated quadrupole moment Q (Stone, IAEA, INDC(NDS)-0833, 2021).", "The gradient at Ni is less sure than the known error says. In our repeats of gradients over 0.3 × 10²¹ V/m² that passed our other checks, our DFT code's and VASP's sizes differed by over a quarter at 17 of 48 sites of Ni and 12 of 44 of Ir, against 4% of all others.", "In our tests on five metals of lanthanides with 4f in the core, each relaxed in both codes, our DFT code's and VASP's gradients at atoms other than the lanthanide and Pt differed by up to a quarter, and small ones and their asymmetries by more.", "Any hyperfine field from the 4f moments of Sm is left out.", "The remaining notes are on the crystal's structure and ground state.", "A real form can lie above another if it is made at high pressure or temperature. DFT can also misrank two forms, as r²SCAN puts rutile above anatase, and hcp Co above bcc.", "Sm is calculated as trivalent, with its 4f electrons held in the core, so their moment and levels are left out. Its PAW file is pslibrary's, regenerated with an added f projector that was set by agreement with VASP."], "caution": "Some of these results are doubtful; see the notes after them.", "structure": {"cell": {"a": 7.123, "b": 4.274, "c": 7.268}, "sites": [["Sm", "4c", 0.0109, 0.25, 0.2055], ["Ni", "4c", 0.3103, 0.25, 0.9187], ["Ge", "4c", 0.1949, 0.25, 0.589]], "relaxed_in": "r²SCAN", "starting_structure": "a calculated one from the Materials Project"}, "values": {"sites": {"Sm": {"Vzz_1e21_V_per_m2": null}, "Ni": {"Vzz_1e21_V_per_m2": 2.94, "asymmetry": 0.91, "isotope": "61Ni", "quadrupole_coupling_size_MHz": 11.5, "highest_NQR_line_MHz": 6.49}, "Ge": {"Vzz_1e21_V_per_m2": 5.87, "asymmetry": 0.27, "Vzz_axis": "towards a neighbouring Ni", "isotope": "73Ge", "quadrupole_coupling_size_MHz": 27.8, "highest_NQR_line_MHz": 4.61}}}, "ground_state": {"method": "r²SCAN", "program": "our DFT code", "energy_above_hull_meV_per_atom": 13, "magnetic_order_without_4f_moments": "none"}, "notes_on_the_results": {"notes": ["In 10²¹ V/m², Vzz comes out as +5.38 (asymmetry 0.41) at Sm. That isn't given as a value, since the 4f electrons are frozen as a round shell, which leaves out their own gradient.", "By Löwdin's projections, Ge's p orbital along the axis of Vzz holds 1.05 electrons, and the two across it 1.11 each on average. These counts move charge from anions to cations, so they compare only between sites with like neighbours, and to about 0.03 electron. In our tests an imbalance of under 0.2 electron followed the gradient poorly.", "At Ni, a coarser mesh of k-points may change the gradient by up to a quarter, or by 0.04 × 10²¹ V/m² where it is small.", "Where the asymmetry is near 1, Vzz's sign and axis say little.", "The remaining notes are on the crystal's structure and ground state.", "The crystal lies 13 meV per atom above another structure of this formula, one from our own calculations in space group I4_1md."]}, "run_times": {"this_property": ["Our DFT code, r²SCAN single point with electric field gradients (12 atoms, 840 k-points): 40 s on 16 vCPUs (Intel Xeon).", "Our DFT code, r²SCAN single point with electric field gradients (12 atoms, 400 k-points): 41 s on 4 vCPUs (Intel Xeon).", "Our DFT code, r²SCAN single point (12 atoms, 400 k-points): 79 s on 4 vCPUs (Intel Xeon).", "Together these used 19 vCPU-minutes."]}}